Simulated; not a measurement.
{"formula": "Ti3V2As3", "space_group": "P6_3/mcm", "property": "orbital make-up of the electronic states", "method": {"name": "r²SCAN, with Löwdin's projections of the states", "program": "our DFT code", "known_error": "In our tests on 61 crystals, our DFT code and VASP agreed within 0.05 eV on a centre and 1 point on a share nine times in ten, but another choice of orbitals often changes a share by 10 to 60% of itself, and typically moves a centre by 0.1 eV, or by 0.3 for an early metal's d and 0.7 for a metal's p."}, "notes": ["Our DFT code projects the states on free atoms' orbitals, made orthogonal by Löwdin's method, and our own script averages over energy, so counts and shares are approximate.", "A shell's centre is the mean energy of the middle 80% of its filled states, over all its element's atoms, and its marks are the means around their 10% and 90% points. Its count includes its share of the bonds, so a formally empty shell has one too.", "Energies are from the Fermi level, and states are counted down to −17 eV. A shell may have gaps between its marks, so its centre is a mean and needn't be a level. Weight in a distant band can pull a mark far out, and the centre too.", "Densities of states are of both spins, and are converged to about 5%, except beside narrow peaks and in dips. Those at the Fermi level are averaged over about 0.1 eV, so beside a steep edge they take in its tail.", "The rest of the states lies in shells that aren't named, such as most elements' outer s, or in no orbital, as between the atoms. Most metals' empty p shells aren't projected on, so their neighbours' counts and shares take in part of that weight."], "caution": "The crystal's structure or ground state is in some doubt; see the notes after the results.", "values": {"filled_shells": {"Ti 3d": {"electrons_per_atom": 3.1, "centre_eV": -2.12, "lower_mark_eV": -6.1, "upper_mark_eV": -0.3}, "V 3d": {"electrons_per_atom": 4.1, "centre_eV": -2.16, "lower_mark_eV": -5.4, "upper_mark_eV": -0.4}, "As 4s": {"electrons_per_atom": 1.5, "centre_eV": -12.62, "lower_mark_eV": -13.7, "upper_mark_eV": -9.8}, "As 4p": {"electrons_per_atom": 3.8, "centre_eV": -4.83, "lower_mark_eV": -6.8, "upper_mark_eV": -3.0}}, "states_at_the_fermi_level_per_eV_per_atom": 0.67, "mean_states_per_eV_per_atom_in_ranges_from_the_fermi_level": {"−1.5 to 0 eV": 0.61, "−0.3 to 0 eV": 0.73, "0 to 0.3 eV": 0.82, "0 to 1.5 eV": 1.08}, "shares_at_the_fermi_level_percent": {"Ti 3d": 61, "V 3d": 28, "As 4p": 5, "As 4s": 1, "the rest": 6}, "states_at_the_fermi_level_per_eV_per_atom_of_its_element": {"Ti 3d": 1.09, "V 3d": 0.75, "As 4s": 0.009, "As 4p": 0.082}}, "structure": {"cell": {"a": 7.397, "c": 5.046}, "sites": [["Ti", "6g", 0.258, 0, 0.25], ["V", "4d", "1/3", "2/3", 0], ["As", "6g", 0.6145, 0, 0.25]], "relaxed_in": "r²SCAN", "starting_structure": "a calculated one from the Alexandria database"}, "ground_state": {"method": "r²SCAN", "program": "our DFT code", "energy_above_hull_meV_per_atom": 111, "magnetic_order": "ferrimagnetic", "kind_of_order_is_decided_in_this_method": false}, "notes_on_the_results": {"notes": ["Within 1.5 eV of the Fermi level the density of states, per eV and atom and averaged over about 0.1 eV, is highest (1.45) at the upper end of that range. Within 1.5 eV of the Fermi level it is lowest (0.45) at −0.65 eV.", "The remaining notes are on the crystal's structure and ground state.", "The magnetic order is undecided, since the lowest states are too close to rank with confidence. DFT often gives a metal weak moments that the real one lacks, so this one's may not be real."]}, "run_times": {"this_property": ["Our DFT code, r²SCAN single point with density of states (16 atoms, 252 k-points, 1,300-point k-mesh for the density of states, spin-polarised): 33 s on 16 vCPUs (AMD EPYC)."]}}